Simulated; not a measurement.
{"film": "amorphous In–Ga oxide (In:Ga = 1:2)", "defect": "an oxygen vacancy", "method": "Plane-wave PAW DFT in VASP 6.6.1, with the potentials In_d, Ga_d_GW, Zn, O and H, at 450 eV, in a periodic amorphous cell of about 72 metal atoms, made self-consistent at the one k-point (¼, ¼, ¼). Each run begins with a rough one in PBEsol, which in a charged cell gives a BRMIX warning, as it starts from neutral atoms. Every run is a single point at a structure that r²SCAN relaxed in our DFT code, in a cell that a learned potential had quenched. A defect's structure is a minimum from a search about one site. It needn't be the lowest there, nor its charge the stable one. The cell has one defect for about 100 O, and a uniform background cancels any charge. Its O are matched to the perfect film's by the least movement, which also names any vacant site, and a distance from the defect is from the nearest of that site and its H. r²SCAN and LAK are meta-GGAs, and HSE06 is a screened hybrid. A shift is a core electron's binding energy, as XPS sees it, less its element's mean in the perfect cell. An initial-state shift has no hole, and is that of the depth of r²SCAN's 1s level, for the metals too. A shift with the hole comes from the cost in total energy of taking an electron from one atom's O 1s, In 3d, Ga 2p or Zn 2p shell and out of the cell, while the valence electrons relax, without spin, and the atoms and the other core electrons are held. That cost less the 1s level's depth is set against its mean over eight O, or two atoms of that metal, drawn at random from the perfect cell, and the difference is added to the initial-state shift. A defect's cell is aligned with the perfect one on the levels of the half of the atoms that lie furthest from the defect. The atoms described are any hydroxyl's O, the nearest metal to any H on metal and, where electrons are trapped, the nearby metal or pair of metals whose spheres gain most s electrons in r²SCAN. Beside an H, those must also match the metals that hold the electrons in our DFT code. If that leaves no O or no metal, the most changed one is added, which is that within 4 Å whose 1s level the defect moves most, up or down. In, Ga and Zn count as bonded to O within 2.65, 2.35 and 2.5 Å, and to H within 2.45, 2.2 and 2.25, and H to O within 1.3.", "film's_making": "The film is modelled by 8 cubic, periodic and stoichiometric cells of 180 atoms, with no surface and no hydrogen of their own. A learned potential cooled each from a melt, at 10 K/ps from 1,900 to 700 K, at no pressure. r²SCAN relaxed the cells to zero pressure, though a cube keeps a shear stress of about 1 GPa, and aged them: it put a vacancy (neutral, and +2) or a proton at each O, or a hydride beside each metal atom, relaxed, undid that and relaxed again, and kept any form that was over 0.04 eV lower with no O–O or metal–metal bond. A wider search can still find lower ones. A sputtered or ALD film isn't made so, and its structure may differ.", "known_errors": "An initial-state shift can have the wrong sign beside a defect: in our first 450 or so defects, r²SCAN's hole added 0.4 to 1.0 eV at a hydroxyl, and took 0.3 to 1.0 eV from a metal with trapped electrons, 0.2 ± 0.1 from a hydride's metal and 0.1 ± 0.2 from an O beside a vacancy. Beside a charged defect that was alone, with no free carriers, the shifts would be roughly 0.2 eV higher for each positive charge and lower for each negative one, which can be 100% of them, and that isn't added. The few drawn atoms leave the zero of the shifts with a hole unsure by about 0.04 eV, or 8% of a shift of 0.5 eV. In five defects' cells, a cutoff of 600 eV or four k-points moved r²SCAN's shifts by at most 0.01 eV, or 2% of their mean size. Between gases, such shifts were within about 5% of those of PySCF with all electrons, though each metal had only two or three gases. No larger cell was tried, and no second code has repeated a film.", "lab_check": "Against hydroxyls' measured O 1s shifts in eight crystalline hydroxides and oxyhydroxides, r²SCAN's were 14% (0.16 eV) off on average, mostly too small, which passes our bar of 25%. LAK's and HSE06's were 12% off. In amorphous InGaZnO₄, ZnGa₂O₄ and ZnAl₂O₄, seven separations of O 1s from a metal's line, less the same in that metal's own oxide, were 92% (0.23 eV) off in r²SCAN, which misses that bar, though the sources themselves scatter by 0.1 to 0.3 eV. The shifts of metal–metal bonds in GaSe and InSe had the right sign and were 33% too small, but are too few for a test. No shift at a vacancy or a hydride was checked.", "series": "XPS shifts: oxygen vacancies in amorphous In–Ga oxide (In:Ga = 1:2)", "cell": {"name": "cell 5, site 87, from a later search", "atoms_with_no_defect": "In24 Ga48 O108", "side_Å": 13.04, "film's_density_g/cm³": 5.82}, "charge": "+2", "metals_about_the_vacant_site_in_the_perfect_film": "In2Ga", "atoms_within_4_Å_of_the_defect_or_described_below,_by_their_numbers_in_this_cell,_xyz_in_Å": "the vacant site: 0.00 0.00 0.00; O 90: -0.15 -0.68 -1.92; Ga 24: 0.24 -2.06 -0.79; O 135: -0.69 1.95 -0.85; O 91: -0.79 -2.22 0.75; In 15: -2.14 -0.63 1.11; Ga 37: -1.47 0.64 -1.96; O 168: 1.87 -2.11 0.15; In 5: 1.85 1.80 1.36; O 130: -2.75 -0.41 -0.90; O 85: 1.75 0.02 2.47; O 152: 2.44 1.97 -0.56; O 88: 0.11 2.49 2.13; O 120: -1.32 -0.35 3.00; O 153: -2.77 1.48 1.54; In 13: -1.45 3.11 0.73; In 17: 0.97 2.68 -2.11; Ga 26: 0.36 -0.78 3.44; O 136: -0.02 1.36 -3.48; In 9: 1.25 -0.45 -3.51; O 122: 1.95 -2.19 -2.46; O 105: -0.76 -3.31 -1.86; In 11: 3.01 -1.64 1.89", "atoms": [{"line": "O 1s of atom 105", "is": "the most changed O within 4 Å", "neighbours_(and_how_many_O_each_metal_has)": "Ga at 1.84 Å (4 O), Ga at 1.90 Å (4 O), Ga at 1.93 Å (4 O)", "from_the_defect_Å": 3.87, "in_the_perfect_film": "Ga at 1.82 Å (4 O), Ga at 1.93 Å (5 O), Ga at 2.01 Å (5 O)", "moved_from_there_Å": 0.36, "initial-state_shift_in_r²SCAN_eV": 0.41, "of_which_the_change_from_the_perfect_film_eV": 0.69, "shift_with_the_hole_eV": {"r²SCAN": 0.66, "LAK": 0.66, "HSE06": 0.66}}, {"line": "In 3d of atom 15", "is": "the most changed metal within 4 Å", "neighbours": "O at 2.08, 2.08, 2.11, 2.12 and 2.24 Å; nearest metal Ga at 2.91 Å", "from_the_defect_Å": 2.49, "in_the_perfect_film": "O at 2.11, 2.13, 2.15, 2.16, 2.23 and 2.29 Å; nearest metal Ga at 2.97 Å", "moved_from_there_Å": 0.25, "initial-state_shift_in_r²SCAN_eV": -0.21, "of_which_the_change_from_the_perfect_film_eV": 0.5, "shift_with_the_hole_eV": {"r²SCAN": -0.17, "LAK": -0.2, "HSE06": -0.16}}], "other_atoms_within_4_Å": {"columns": "the atom (and its neighbours), its distance from the defect in Å, its initial-state shift in r²SCAN, and the change in that from the perfect film, in eV", "rows": ["O 90 (InGa2, was InGa3) 2.04 -0.18 -0.29", "Ga 24 (4 O, was 5 O) 2.22 -0.10 0.18", "O 135 (In2Ga, was In3Ga) 2.24 -0.30 0.01", "O 91 (In2Ga) 2.47 -0.35 0.54", "Ga 37 (5 O) 2.54 -0.30 -0.09", "O 168 (InGa2) 2.83 -0.11 0.07", "In 5 (5 O) 2.91 0.28 0.40", "O 130 (InGa2) 2.92 -0.31 0.26", "O 85 (In3Ga) 3.03 0.23 -0.21", "O 152 (In2Ga2) 3.19 0.46 0.09", "O 88 (In4, was In3) 3.28 -0.10 0.23", "O 120 (In2Ga) 3.30 0.32 0.26", "O 153 (In4) 3.49 0.11 0.18", "In 13 (6 O) 3.51 -0.20 0.08", "In 17 (6 O) 3.55 -0.02 -0.29", "Ga 26 (4 O) 3.55 -0.21 0.09", "O 136 (In3Ga) 3.74 -0.58 -0.30", "In 9 (6 O) 3.75 0.05 0.05", "O 122 (InGa2) 3.83 0.04 0.21", "In 11 (6 O, was 5 O) 3.91 0.21 -0.02"]}, "initial-state_shifts_in_r²SCAN_of_the_cell's_107_O": {"mean_change_from_the_perfect_film_of_the_13_within_4_Å_eV": 0.13, "greatest_eV": {"here": 0.79, "at_the_same_sites_in_the_perfect_film": 0.82}, "number_over_+0.8_eV": {"here": 0, "at_the_same_sites_in_the_perfect_film": 2}}, "rough_addition_to_the_shifts_beside_the_defect_if_it_were_alone,_with_no_background_or_free_carriers,_as_a_point_charge_in_the_film's_calculated_static_permittivity_eV": 0.4, "mean_seconds_for_one_hole_on_16_vCPUs,_with_the_last_two_starting_from_r²SCAN's_orbitals": {"the start in PBEsol": 302, "r²SCAN": 536, "LAK": 694, "HSE06": 2287}, "run_times": ["r²SCAN ground state, with core levels and field gradients, in VASP, 2 runs (179 to 180 atoms): 662 to 1,384 s each on 16 vCPUs (AMD EPYC, Intel Xeon).", "single points with a core hole in r²SCAN, then LAK, then HSE06, in VASP, 2 runs (179 atoms): 3,208 to 4,433 s each on 16 vCPUs (AMD EPYC, Intel Xeon).", "LAK ground state, with core levels and field gradients, in VASP (179 atoms): 1,063 s on 16 vCPUs (Intel Xeon).", "HSE06 ground state, with core levels and field gradients, in VASP (179 atoms): 3,290 s on 16 vCPUs (AMD EPYC)."]}